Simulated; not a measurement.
{"formula": "Ba2CaPt2", "space_group": "Immm", "property": "plasma frequency and Fermi velocity", "method": {"name": "r²SCAN", "program": "The DFT code and BoltzTraP2 26.3.1", "known_error": "In our tests on 28 metals, its plasma frequencies missed the measured ones by 13% in the median and were mostly too high, most of all in the magnets Fe and FeSn, at 1.7 and 2.6 times the measured."}, "notes": ["BoltzTraP2 interpolated the bands from 244 irreducible k-points. The sums over the Fermi surface are at 300 K, without spin–orbit coupling. The plasma frequency is Drude's, unscreened. All electrons are taken to have one mean free path λ, which isn't calculated. Correlations that make electrons heavier are left out."], "structure": {"cell": {"a": 4.307, "b": 7.058, "c": 10.185}, "sites": [["Ba", "4i", 0, 0, 0.3091], ["Ca", "2b", 0, 0.5, 0.5], ["Pt", "4g", 0, 0.2931, 0]], "relaxed_in": "r²SCAN", "starting_structure": "a calculated one from the Alexandria database"}, "values": {"plasma_frequency_eV": 3.27, "rms_fermi_velocity_1e5_m_per_s": 5.16, "resistivity_times_mean_free_path_1e-16_ohm_m2": 24.7, "lowest_plasma_frequency_eV": 2.73, "highest_plasma_frequency_eV": 3.69, "resistivity_times_mean_free_path_along_best_axis_1e-16_ohm_m2": 19.8, "resistivity_times_mean_free_path_along_worst_axis_1e-16_ohm_m2": 34.1}, "ground_state": {"method": "r²SCAN", "program": "dft", "energy_above_hull_meV_per_atom": 101, "magnetic_order": "none"}, "notes_on_the_results": {"notes": ["The plasma frequency is 3.69 eV along b, 3.30 along a and 2.73 along c, with a root mean square of 3.27. On their own k-mesh, these sums have 0.47 states per eV and atom at the Fermi level.", "The resistivity times λ is 19.8 × 10⁻¹⁶ Ω m² along b, 23.9 along a and 34.1 along c, with a harmonic mean of 24.7."]}, "run_times": {"this_property": ["r²SCAN single point with band energies, 2 runs (5 atoms, 288 k-points): 8 s (bands at 98 k-points) and 13 s (bands at 244 k-points) on 4 vCPUs (AMD EPYC).", "r²SCAN single point with band energies (5 atoms, 288 k-points, bands at 320 k-points): 12 s on 16 vCPUs (AMD EPYC).", "BoltzTraP2, band interpolation and Boltzmann transport, 2 runs (5 atoms, 3 bands): 4 s (98 irreducible k-points) and 4 s (244 irreducible k-points) on 4 vCPUs (Intel Xeon).", "Together these used 5.1 vCPU-minutes."]}}